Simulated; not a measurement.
{"material": "amorphous Sb₂₂Ge₇Te₇₁", "family": "selector and phase-change alloys", "design": {"base": "Te", "second": "Sb", "second_percent": 22, "third": "Ge", "third_percent": 7, "fourth": null, "fourth_percent": 0}, "nominal_atomic_percent": {"Ge": 7.0, "Sb": 22.0, "Te": 71.0}, "method": "One cell of this glass, which learned potentials quenched from the melt and DFT then relaxed. One cell's values scatter about the glass's. The melts were cooled under a load, which was chosen to bring six trial glasses near their measured densities. So fast a quench leaves more disorder than a real glass has, and the composition may really crystallise or unmix. VASP then calculated the cells in r²SCAN+rVV10 at one k-point, without spin. A cell counts as relaxed if no force is over 0.15 eV/Å. A learned potential proposes how the ions follow a strain or a field, and directions in which it slides are pinned. That can leave one cell's modulus a fifth too high. The moduli are Voigt's averages, an upper bound. Neighbours are counted within 0.4 Å of the sum of their covalent radii but not across four-membered rings, and their means are over the atoms. The mean bond length averages each kind of bond's median. The formation energy is from the elements' crystals and molecules, whose runs had their own cutoff and k-meshes, with no correction. The electrons' responses are plain r²SCAN's. The spectrum is of independent electrons on a finer mesh, with the empty bands raised by HSE06's shift. Tauc's line is fitted where α is 100,000 to 400,000 per cm. The index is at 1550 nm, from that spectrum alone. The index leaves out the defects' absorption, below the Tauc gap or under 0.25 eV in r²SCAN. A nearly gapless cell's index can be a fifth from the others'.", "check_against_measurements": {"summary": "Against measurements on chalcogenide films and glasses, this method's mean error, and its root-mean-square error in a change, were: density 3% low and 4% (32 cases, and 1 with no value); Young's modulus 14% low and 20% (32 cases); index 7% high and 11% (18 cases); dielectric constant κ 4% high and 24% (8 cases, and 2 with no value); Tauc gap 22% low and 29% (27 cases). Over amorphous materials of all sorts, they were 1% high and 2% for 50 bond lengths, and 1% high and 13% for 53 coordination numbers. Between like materials the Tauc gap did no better than predicting no change. There were too few cases to judge dielectric constant κ. No formation energy or thermal conductivity was compared.", "properties": {"density": {"bar": "met", "least_change_taken_as_resolved": "10%"}, "Young's modulus": {"bar": "missed, with an error in a change of 20%, against a bar of 13% and 44% for predicting no change", "least_change_taken_as_resolved": "22%"}, "refractive index": {"bar": "missed, with an error in a change of 11%, against a bar of 3.5% and 22% for predicting no change", "least_change_taken_as_resolved": "13%"}, "mean bond length": {"bar": "missed, with an error in a change of 2.7% among films, against a bar of 2% and 22% for predicting no change", "least_change_taken_as_resolved": "4%"}, "mean coordination number": {"bar": "missed, with an error in a change of 13% (15% among films), against a bar of 10% and 69% for predicting no change", "least_change_taken_as_resolved": "17%"}}, "failed": {"Tauc gap, between like materials": "an error in a change of 29%, against a bar of 9% and 24% for predicting no change"}}, "atoms_in_the_cell": {"Ge": 7, "Sb": 22, "Te": 71}, "density_g_per_cm3": 5.689, "youngs_modulus_gpa": 19.819, "mean_coordination": 2.5, "mean_bond_length_angstrom": 2.835, "formation_energy_ev_per_atom": 0.035, "refractive_index": 4.816, "tauc_gap_ev": 0.737, "bulk_modulus_gpa": 16.632, "shear_modulus_gpa": 7.615, "hse06_gap_between_levels_at_gamma_ev": 0.924, "failures": ["It gave no response to a field. The electrons didn't reach self-consistency."], "structure_from_the_learned_potential": {"cubic_cell_side_angstrom": 14.99, "positions_angstrom": {"Ge": [[12.494, 9.717, 10.792], [0.859, 14.8, 4.909], [14.02, 13.697, 1.772], [8.201, 1.644, 12.861], [2.964, 6.172, 8.478], [6.403, 12.875, 14.176], [13.943, 8.212, 12.125]], "Sb": [[2.926, 3.585, 3.318], [5.494, 0.766, 5.228], [11.284, 4.839, 11.19], [14.103, 12.217, 13.589], [3.627, 7.592, 1.21], [7.535, 1.34, 1.806], [1.855, 5.831, 12.315], [14.64, 1.943, 8.855], [3.649, 9.628, 5.302], [14.156, 1.655, 12.807], [6.779, 11.949, 3.614], [8.445, 3.417, 6.845], [10.522, 11.066, 14.46], [5.446, 4.447, 14.286], [0.825, 7.031, 5.124], [4.927, 12.073, 9.989], [11.386, 3.693, 0.223], [6.662, 8.952, 13.44], [14.605, 6.192, 1.419], [9.421, 7.212, 5.399], [11.995, 0.179, 5.853], [11.798, 4.101, 4.16]], "Te": [[6.75, 7.698, 10.857], [2.557, 12.495, 8.408], [12.547, 6.542, 5.576], [0.43, 8.633, 2.797], [4.159, 14.088, 13.549], [8.119, 14.383, 10.803], [12.936, 9.871, 6.649], [6.995, 11.799, 7.354], [9.439, 12.956, 3.508], [2.638, 5.014, 0.681], [3.816, 12.665, 5.952], [0.43, 13.301, 11.217], [14.166, 3.148, 0.326], [6.968, 8.3, 4.365], [9.681, 2.662, 9.331], [14.494, 14.367, 7.105], [5.52, 14.983, 10.133], [10.956, 13.599, 7.962], [0.327, 9.194, 14.077], [5.86, 2.608, 7.927], [13.198, 14.898, 10.426], [1.131, 12.844, 0.538], [1.283, 12.299, 4.371], [14.275, 3.876, 11.063], [7.358, 3.656, 10.811], [3.716, 4.712, 10.584], [9.035, 4.748, 3.95], [5.131, 14.091, 2.829], [0.794, 7.64, 10.393], [2.396, 1.364, 1.535], [10.977, 7.934, 9.691], [10.57, 10.241, 2.812], [10.928, 2.217, 12.62], [12.87, 9.837, 0.56], [3.581, 6.695, 4.449], [8.712, 0.491, 4.95], [2.05, 1.668, 12.628], [10.209, 10.343, 6.338], [5.943, 3.146, 3.769], [4.977, 1.741, 0.221], [14.579, 1.034, 2.958], [13.319, 12.274, 3.809], [4.412, 8.997, 9.781], [12.36, 14.18, 14.799], [11.799, 6.217, 2.145], [8.644, 5.614, 12.325], [7.31, 11.426, 12.163], [6.166, 10.966, 0.97], [2.636, 1.536, 5.767], [8.565, 6.093, 7.835], [12.481, 6.424, 13.312], [2.265, 1.203, 9.882], [10.698, 1.681, 2.079], [13.661, 6.158, 8.133], [5.75, 9.05, 7.171], [0.903, 4.646, 7.384], [9.045, 9.885, 8.844], [1.475, 9.269, 6.985], [0.074, 4.468, 3.646], [13.789, 11.121, 8.997], [3.432, 8.097, 13.32], [11.267, 11.765, 11.809], [3.204, 11.771, 12.314], [11.899, 2.716, 7.098], [4.62, 4.953, 6.711], [9.472, 8.455, 13.907], [6.172, 6.285, 1.318], [8.121, 3.55, 0.057], [8.341, 14.49, 7.75], [8.61, 8.438, 1.972], [8.488, 14.331, 14.729]]}}, "structure_relaxed_by_dft": {"cubic_cell_side_angstrom": 15.29, "positions_angstrom": {"Ge": [[12.78, 9.734, 10.799], [0.872, 14.888, 4.85], [14.42, 13.683, 1.623], [8.407, 1.89, 13.109], [2.828, 6.182, 8.817], [6.851, 13.193, 14.335], [14.174, 8.365, 12.287]], "Sb": [[2.868, 3.659, 3.178], [5.385, 0.459, 5.339], [11.555, 4.948, 11.387], [14.598, 12.643, 13.385], [3.713, 7.675, 1.085], [7.448, 1.385, 1.791], [1.8, 5.924, 12.643], [14.86, 2.078, 8.92], [3.834, 9.66, 5.437], [14.461, 1.813, 13.169], [6.934, 12.26, 3.47], [7.98, 3.389, 6.756], [10.652, 11.138, 14.719], [5.896, 4.595, 14.605], [0.878, 7.031, 5.301], [5.024, 12.415, 10.051], [11.622, 3.865, 0.236], [6.899, 9.324, 13.431], [14.995, 6.299, 1.479], [9.381, 7.212, 6.452], [12.176, 0.09, 6.354], [11.998, 4.366, 4.292]], "Te": [[7.027, 7.888, 10.929], [2.734, 13.095, 8.337], [12.802, 6.847, 5.664], [0.618, 8.618, 2.903], [4.528, 14.299, 13.664], [8.229, 15.014, 11.181], [13.184, 10.239, 6.854], [7.265, 12.173, 7.584], [9.553, 13.37, 3.66], [2.549, 5.162, 0.655], [3.993, 12.566, 5.82], [1.164, 14.139, 10.94], [14.411, 3.258, 0.293], [7.759, 8.872, 4.772], [9.821, 3.167, 9.131], [14.797, 14.619, 7.082], [5.561, 0.496, 10.81], [11.306, 14.386, 8.848], [15.234, 9.891, 14.122], [5.653, 1.96, 8.282], [13.772, 15.089, 10.501], [1.214, 12.957, 0.305], [1.257, 12.342, 4.397], [14.487, 3.906, 11.187], [7.634, 3.761, 10.882], [3.548, 4.55, 10.864], [9.231, 5.068, 4.566], [5.352, 14.452, 2.653], [0.892, 7.764, 10.692], [2.272, 1.262, 1.511], [11.156, 8.088, 9.658], [10.7, 10.294, 2.759], [11.135, 2.376, 12.761], [12.768, 9.905, 0.815], [3.685, 6.345, 4.864], [8.715, 0.262, 5.256], [2.05, 1.808, 13.459], [10.669, 11.241, 6.69], [6.063, 2.953, 4.211], [5.086, 1.961, 0.146], [14.979, 0.777, 2.749], [13.71, 12.414, 3.754], [4.614, 9.539, 9.888], [12.658, 14.073, 15.019], [12.075, 6.269, 2.182], [8.764, 5.886, 12.299], [7.698, 11.793, 12.238], [6.609, 11.257, 0.81], [2.569, 1.45, 5.613], [7.024, 5.93, 7.564], [12.734, 6.572, 13.537], [2.354, 1.586, 10.645], [10.897, 1.97, 2.165], [13.704, 6.29, 8.234], [5.904, 9.28, 7.354], [0.797, 4.781, 7.613], [9.221, 10.086, 8.867], [1.677, 9.242, 7.095], [0.095, 4.459, 3.663], [14.306, 11.154, 9.222], [3.695, 7.902, 13.542], [11.718, 11.739, 12.078], [3.543, 11.966, 12.537], [12.453, 2.758, 7.322], [4.076, 4.502, 7.041], [9.507, 8.525, 14.286], [6.153, 6.239, 1.566], [8.407, 3.696, 0.266], [8.499, 14.765, 8.116], [8.675, 8.434, 2.089], [8.749, 14.827, 15.081]]}}, "run_times": ["melt and quench on a learned NEP in LAMMPS, and an anneal on PET-MAD-S 1.6, 6 runs (100 atoms): 1,802 to 2,299 s each on 4 vCPUs (AMD EPYC).", "r²SCAN+rVV10 relaxation in VASP, 6 runs (100 atoms): 1,012 to 3,919 s each on 16 vCPUs (AMD EPYC, Intel Xeon).", "a step, with no result, 4 runs: 103 to 18,853 s each on 16 vCPUs (AMD EPYC, Intel Xeon).", "r²SCAN+rVV10 elastic constants in VASP, 6 runs (100 atoms): 1,135 to 2,896 s each on 16 vCPUs (AMD EPYC, Intel Xeon).", "HSE06 levels in VASP, 4 runs (100 atoms): 208 to 703 s each on 16 vCPUs (AMD EPYC, Intel Xeon).", "r²SCAN optical spectrum in VASP, 4 runs (100 atoms): 849 to 1,049 s each on 16 vCPUs (AMD EPYC)."]}